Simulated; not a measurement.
{"formula": "RhPd2Sb6", "space_group": "P-31m", "property": "Mössbauer parameters", "of": {"nucleus": "121Sb"}, "method": {"name": "r²SCAN", "program": "dft", "known_error": "In our tests its isomer shifts missed 16 measured ones by 0.5 mm/s on average, and its quadrupole couplings missed 83 measured ones of various elements, three of them Sb's, by 10% in the median."}, "notes": ["The parameters are for atoms at rest. Velocities are for the γ ray of 37.13 keV. The coupling is eQVzz, for the ground level's tabulated quadrupole moment Q of −543 mb (Stone, IAEA, INDC(NDS)-0833, 2021).", "The isomer shift is against InSb, from the density at the nucleus by a straight line that is fitted to the measured shifts of 16 sites. In our tests that line put InSb itself at +0.47 mm/s, and not at zero. How well it ranks similar crystals hasn't been tested.", "Spin–orbit coupling is left out, which can move the gradients at and beside Sb. In our tests it moved some heavy elements' by next to nothing, and Bi's in Bi₂Se₃ by over half."], "values": {"sites": {"Sb": {"isomer_shift_mm_per_s": -0.91, "quadrupole_coupling_mm_per_s": -5.34, "Vzz_1e21_V_per_m2": 12.2, "asymmetry": 0.45, "Vzz_axis": "at 69° to its shortest bond (to Pd)"}}}, "structure": {"cell": {"a": 6.827, "c": 5.236}, "sites": [["Rh", "1a", 0, 0, 0], ["Pd", "2d", "1/3", "2/3", 0.5], ["Sb", "6k", 0.3534, 0, 0.2172]], "relaxed_in": "r²SCAN", "starting_structure": "a calculated one from the Alexandria database"}, "ground_state": {"method": "r²SCAN", "program": "dft", "energy_above_hull_meV_per_atom": 88, "magnetic_order": "none"}, "notes_on_the_results": {"notes": ["By Löwdin's projections, Sb's valence shell holds 1.71 s and 3.24 p electrons, of which the p orbital along the axis of Vzz holds 1.01 electrons, and the two across it 1.12 each on average. These counts move charge from anions to cations, so they compare only between sites with like neighbours, and to about 0.03 electron. In our tests an imbalance of under 0.2 electron followed the gradient poorly. In a few test crystals an s electron was worth about −19 mm/s of shift, and a p electron +1."]}, "run_times": {"this_property": ["r²SCAN single point with electric field gradients, 2 runs (9 atoms): 11 s (1,200 k-points) and 12 s (2,304 k-points) on 16 vCPUs (AMD EPYC).", "r²SCAN single point (9 atoms, 640 k-points): 32 s on 4 vCPUs (AMD EPYC).", "Together these used 8.3 vCPU-minutes."]}}